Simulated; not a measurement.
{"material": "amorphous SiO₂/largely crystalline HfO₂ with an oxide layer of 75% Ba and 25% Ga", "family": "dipole layers between amorphous silica and largely crystalline hafnia", "design": {"dopant": "Ba", "codopant": "Ga", "share": 25}, "added_cations_1e14_per_cm2": {"Ba": 5.44, "Ga": 1.81}, "method": "Learned potentials made this structure. NEP89 quenched the two films, and PET-MAD relaxed them, and then, with every mass set to 25 u, melted the middle of the stack at 5000 K, held it at 3200 K for 4.5 ps, cooled it to 1400 K in 9 ps and then to 100 K, and relaxed it. r²SCAN at 500 eV (PAW, Γ point, dipole correction) then relaxed it for up to 12 steps, towards 0.12 eV/Å. Atoms tagged 0 stayed where the potentials put them, and those tagged 2 moved as one body. The undoped stacks' and crystalline oxides' values were calculated beforehand in the DFT code, with the same PAW files. A threshold shift is the vacuum step of a blank, which is the same stack with a layer of HfO₂, less this stack's.", "check_against_measurements": "This method missed its check: for six elements, differences between mean shifts were 0.32 V off, where 0.25 was allowed and predicting no change gives 0.44. That supports a large change's direction, and not its size. The other quantities are unchecked. No measured shift was compared for Ba. No measured shift was compared for Ga.", "limits": "There is no silicon channel, gate metal or fixed charge, and the layer was put at the interface by hand. The potentials have no explicit long-range electrostatics. PET-MAD's energies favour large dipoles more than r²SCAN's do, so it probably exaggerates differences between layers. The slab's free faces can set its gap. The melt's height is fixed by an assumed volume for each oxide, which the added thickness mostly repeats.", "note": "This is one small glass. Its step scatters from glass to glass by 0.6 to 1.2 V, depending on the layer, so only the mean of many is a prediction. A state's shares are as the DFT code divides it among the atoms, and another division would give other shares.", "zero_of_the_shifts": "The blank only adds HfO₂ to HfO₂, which should shift nothing, yet its vacuum step lies 0.26 ± 0.05 V from that of the stack with no layer, for an unknown cause. So the zero of these shifts is unsure by about that much, and those from the blank were mostly more negative than the measured ones.", "threshold_shift_of_all_cells_V": {"mean": -0.986, "standard_error": 0.088, "cells": 128, "mean_from_the_stack_with_no_layer": -0.721}, "r2SCAN": {"vacuum_step_hafnia_less_silica_eV": -0.835, "slab_gap_eV": 3.619, "highest_filled_state_shares": {"O": 0.94, "Si": 0.03, "Hf": 0.0, "Ba": 0.02, "Ga": 0.0}, "lowest_empty_state_shares": {"O": 0.55, "Si": 0.06, "Hf": 0.01, "Ba": 0.02, "Ga": 0.36}, "threshold_shift_V": -1.55, "largest_force_left_eV_per_angstrom": 0.109, "dopants": {"Ba": {"effective_coordination_number": 6.4, "oxygen_bond_angstrom": 2.734, "share_of_its_oxygens_on_Si": 0.35, "share_of_its_oxygens_on_Hf": 0.82}, "Ga": {"effective_coordination_number": 3.07, "oxygen_bond_angstrom": 1.798, "share_of_its_oxygens_on_Si": 0.67, "share_of_its_oxygens_on_Hf": 0.33}}, "Si_O_Si_bridges": 41, "oxygens_on_one_Si": 14, "O_O_bonds": 0}, "structure_from_the_learned_potentials": {"cell_angstrom": [10.5, 10.5, 29.0], "elements": "O Si Si Si O O O Si O O O Si Si O Si O Si Si Si O Si O O Si O O O Si Si O O O O O Si O O Si O O Si O O O O Si O O Si O O O O Si O Si O O O Si Si O O Si O O O O O O O O Hf O O Hf O O O O Hf O O Hf Hf O Hf O O O Hf O Hf O O O O O Hf O Hf O O O Hf O O Hf O O Hf Hf O O Hf O O O O Hf Hf O O O O Hf O Hf O O Hf O O O Hf O O O Hf O Hf O O Hf Ba Ba Ga O O O Ga O Ba O O Ba O O Ba Ba O", "tags": "11100011111001000110111001011001110001011000001100101011000001110010000121212211121221122211111221212111221211112122221122111122221211222222112111111111111111111", "positions_angstrom": [[3.831, 2.963, 12.202], [4.515, 2.819, 10.802], [6.676, 6.971, 9.003], [1.159, 3.825, 5.808], [6.919, 7.622, 5.824], [6.469, 1.469, 6.045], [10.433, 4.33, 9.912], [9.924, 4.112, 11.48], [7.018, 10.322, 16.062], [0.115, 5.009, 12.655], [3.975, 9.356, 11.003], [8.874, 3.632, 6.133], [10.361, 4.846, 8.309], [1.964, 4.056, 14.295], [3.841, 4.795, 5.612], [1.033, 4.197, 7.395], [7.846, 0.888, 6.722], [8.327, 1.362, 9.633], [3.437, 10.42, 9.948], [4.77, 3.497, 5.213], [7.368, 4.109, 10.219], [9.868, 0.869, 9.854], [5.387, 8.339, 12.857], [8.081, 8.376, 6.707], [1.217, 0.791, 8.045], [8.331, 4.406, 11.499], [1.856, 8.238, 7.225], [3.871, 8.7, 12.46], [0.542, 10.475, 9.228], [8.982, 2.022, 6.427], [10.392, 9.069, 8.677], [4.237, 1.305, 10.231], [6.208, 7.456, 10.483], [6.664, 6.15, 12.936], [2.26, 1.358, 6.942], [3.602, 4.779, 7.211], [3.718, 9.927, 8.435], [0.614, 4.86, 14.259], [2.317, 4.683, 5.019], [8.156, 2.951, 9.382], [7.158, 1.116, 15.142], [7.567, 8.204, 8.267], [1.594, 2.268, 5.793], [10.159, 4.002, 5.182], [4.715, 6.122, 5.29], [6.066, 3.047, 6.096], [6.047, 3.398, 10.834], [7.616, 0.985, 11.031], [0.318, 7.854, 7.701], [0.245, 6.421, 8.475], [1.805, 10.44, 10.288], [8.157, 9.908, 6.166], [4.623, 4.353, 15.596], [4.162, 3.597, 8.153], [10.048, 2.551, 12.081], [6.639, 7.52, 12.113], [7.372, 3.883, 5.572], [3.384, 2.216, 7.754], [7.768, 0.681, 8.308], [3.17, 9.232, 7.059], [5.41, 7.195, 6.3], [3.899, 3.874, 9.697], [7.273, 5.47, 9.35], [9.781, 2.518, 15.754], [5.585, 6.609, 7.815], [2.811, 0.039, 6.166], [5.669, 1.696, 14.963], [9.612, 7.793, 6.58], [8.996, 4.578, 7.456], [4.389, 8.449, 6.368], [5.712, 3.369, 7.668], [7.987, 8.419, 12.153], [4.221, 0.104, 23.552], [4.214, 4.975, 19.943], [5.694, 0.106, 22.167], [2.936, 0.334, 19.82], [2.929, 8.862, 23.924], [8.214, 7.104, 21.973], [0.156, 9.032, 13.535], [6.407, 8.679, 20.358], [0.427, 7.54, 17.095], [8.217, 3.605, 21.974], [10.335, 2.156, 17.233], [4.222, 3.605, 23.555], [6.806, 5.358, 22.458], [1.624, 0.273, 18.383], [2.265, 7.095, 19.665], [5.689, 7.106, 22.165], [0.122, 1.855, 23.975], [0.122, 8.856, 23.977], [1.078, 0.398, 16.519], [0.085, 1.391, 14.9], [2.71, 3.654, 19.751], [6.834, 1.929, 20.306], [1.491, 5.288, 20.326], [2.968, 0.106, 21.966], [5.369, 8.854, 23.98], [2.207, 8.984, 20.382], [9.474, 3.605, 23.555], [6.838, 5.299, 20.22], [1.555, 5.36, 22.453], [4.552, 10.304, 18.753], [3.115, 3.701, 17.726], [5.654, 5.36, 17.85], [1.559, 1.857, 22.452], [0.438, 7.108, 22.162], [3.942, 7.344, 18.56], [6.809, 1.855, 22.46], [4.158, 2.223, 19.922], [0.461, 7.712, 19.069], [4.383, 2.576, 16.379], [3.747, 5.663, 16.961], [5.694, 3.606, 22.168], [1.872, 6.2, 17.683], [1.558, 8.858, 22.45], [0.443, 0.107, 22.161], [0.12, 5.357, 23.977], [5.367, 5.356, 23.981], [3.176, 9.595, 13.64], [5.716, 3.579, 19.465], [9.471, 7.106, 23.554], [8.22, 0.099, 21.974], [6.517, 7.857, 17.728], [8.147, 2.342, 15.636], [8.013, 0.509, 13.796], [6.286, 0.049, 19.647], [2.966, 3.608, 21.971], [9.476, 0.103, 23.554], [8.18, 5.358, 23.928], [8.182, 1.858, 23.929], [8.09, 8.865, 17.009], [2.926, 5.361, 23.924], [0.649, 6.41, 14.882], [2.894, 1.178, 15.977], [6.807, 8.856, 22.458], [2.962, 7.115, 21.968], [0.441, 3.608, 22.162], [2.93, 1.858, 23.923], [4.218, 7.107, 23.553], [5.37, 1.855, 23.98], [5.757, 6.864, 19.268], [10.03, 9.49, 17.03], [8.18, 8.855, 23.931], [1.744, 8.041, 14.161], [7.426, 5.592, 15.475], [9.731, 1.042, 19.59], [8.851, 8.885, 13.646], [8.179, 8.115, 15.111], [7.83, 10.256, 18.563], [9.936, 4.065, 15.162], [8.639, 1.46, 12.406], [1.728, 8.936, 15.994], [4.16, 5.256, 13.218], [1.623, 1.951, 20.352], [5.789, 2.553, 17.766], [2.046, 1.539, 13.183], [3.536, 6.924, 15.432], [2.837, 7.426, 12.518], [4.504, 9.292, 16.158], [9.38, 5.822, 19.849], [9.089, 6.878, 17.31]]}, "structure_after_r2SCAN": {"cell_angstrom": [10.5, 10.5, 29.0], "elements": "O Si Si Si O O O Si O O O Si Si O Si O Si Si Si O Si O O Si O O O Si Si O O O O O Si O O Si O O Si O O O O Si O O Si O O O O Si O Si O O O Si Si O O Si O O O O O O O O Hf O O Hf O O O O Hf O O Hf Hf O Hf O O O Hf O Hf O O O O O Hf O Hf O O O Hf O O Hf O O Hf Hf O O Hf O O O O Hf Hf O O O O Hf O Hf O O Hf O O O Hf O O O Hf O Hf O O Hf Ba Ba Ga O O O Ga O Ba O O Ba O O Ba Ba O", "tags": "11100011111001000110111001011001110001011000001100101011000001110010000121212211121221122211111221212111221211112122221122111122221211222222112111111111111111111", "positions_angstrom": [[3.909, 3.029, 12.206], [4.539, 2.852, 10.789], [6.682, 6.974, 8.99], [1.159, 3.825, 5.808], [6.919, 7.622, 5.824], [6.469, 1.469, 6.045], [10.453, 4.338, 9.888], [9.945, 4.159, 11.45], [6.979, 10.479, 15.964], [0.126, 5.113, 12.57], [4.078, 9.4, 10.947], [8.874, 3.632, 6.133], [10.361, 4.846, 8.309], [1.982, 4.179, 14.206], [3.841, 4.795, 5.612], [1.033, 4.197, 7.395], [7.846, 0.888, 6.722], [8.346, 1.376, 9.616], [3.453, 10.446, 9.936], [4.77, 3.497, 5.213], [7.4, 4.115, 10.174], [9.882, 0.869, 9.85], [5.409, 8.342, 12.826], [8.081, 8.376, 6.707], [1.217, 0.791, 8.045], [8.342, 4.383, 11.475], [1.856, 8.238, 7.225], [3.916, 8.756, 12.398], [0.553, 10.466, 9.231], [8.982, 2.022, 6.427], [10.392, 9.069, 8.677], [4.209, 1.35, 10.222], [6.182, 7.456, 10.45], [6.727, 6.184, 12.86], [2.26, 1.358, 6.942], [3.602, 4.779, 7.211], [3.718, 9.927, 8.435], [0.628, 4.979, 14.169], [2.317, 4.683, 5.019], [8.194, 2.963, 9.335], [7.131, 1.244, 15.011], [7.567, 8.204, 8.267], [1.594, 2.268, 5.793], [10.159, 4.002, 5.182], [4.715, 6.122, 5.29], [6.066, 3.047, 6.096], [6.07, 3.412, 10.752], [7.637, 1.046, 11.019], [0.318, 7.854, 7.701], [0.245, 6.421, 8.475], [1.822, 10.423, 10.285], [8.157, 9.908, 6.166], [4.658, 4.522, 15.462], [4.162, 3.597, 8.153], [10.113, 2.611, 12.037], [6.67, 7.562, 12.056], [7.372, 3.883, 5.572], [3.384, 2.216, 7.754], [7.768, 0.681, 8.308], [3.17, 9.232, 7.059], [5.41, 7.195, 6.3], [3.888, 3.897, 9.69], [7.321, 5.493, 9.332], [9.759, 2.648, 15.604], [5.585, 6.609, 7.815], [2.811, 0.039, 6.166], [5.655, 1.838, 14.804], [9.612, 7.793, 6.58], [8.996, 4.578, 7.456], [4.389, 8.449, 6.368], [5.712, 3.369, 7.668], [7.998, 8.481, 12.045], [4.212, 0.37, 23.366], [4.168, 5.265, 19.733], [5.684, 0.371, 21.981], [2.922, 0.581, 19.64], [2.92, 9.128, 23.738], [8.204, 7.37, 21.787], [0.154, 9.149, 13.413], [6.351, 8.951, 20.172], [0.436, 7.701, 16.952], [8.208, 3.87, 21.788], [10.306, 2.285, 17.077], [4.212, 3.871, 23.369], [6.796, 5.624, 22.272], [1.608, 0.477, 18.218], [2.298, 7.325, 19.5], [5.679, 7.372, 21.979], [0.113, 2.12, 23.789], [0.113, 9.122, 23.791], [1.064, 0.549, 16.36], [0.056, 1.526, 14.736], [2.685, 3.902, 19.586], [6.84, 2.197, 20.112], [1.47, 5.534, 20.154], [2.959, 0.372, 21.78], [5.36, 9.12, 23.794], [2.219, 9.23, 20.198], [9.464, 3.87, 23.369], [6.816, 5.548, 20.06], [1.546, 5.625, 22.267], [4.529, 10.57, 18.563], [3.137, 3.881, 17.559], [5.661, 5.536, 17.718], [1.549, 2.123, 22.266], [0.428, 7.374, 21.976], [3.949, 7.588, 18.354], [6.799, 2.121, 22.274], [4.148, 2.495, 19.763], [0.49, 7.942, 18.907], [4.379, 2.738, 16.208], [3.754, 5.826, 16.827], [5.684, 3.872, 21.982], [1.882, 6.37, 17.554], [1.548, 9.123, 22.264], [0.433, 0.372, 21.975], [0.111, 5.622, 23.792], [5.358, 5.622, 23.795], [3.223, 9.687, 13.54], [5.693, 3.826, 19.263], [9.462, 7.372, 23.368], [8.21, 0.365, 21.788], [6.537, 8.001, 17.576], [8.127, 2.48, 15.465], [8.004, 0.588, 13.711], [6.264, 0.331, 19.448], [2.957, 3.873, 21.785], [9.467, 0.369, 23.368], [8.171, 5.624, 23.742], [8.173, 2.123, 23.743], [8.089, 9.029, 16.867], [2.917, 5.627, 23.738], [0.652, 6.533, 14.763], [2.88, 1.329, 15.809], [6.798, 9.121, 22.272], [2.952, 7.381, 21.782], [0.432, 3.874, 21.976], [2.92, 2.124, 23.737], [4.209, 7.373, 23.367], [5.361, 2.121, 23.794], [5.74, 7.1, 19.137], [10.024, 9.649, 16.876], [8.171, 9.121, 23.745], [1.752, 8.155, 14.039], [7.422, 5.718, 15.391], [9.748, 1.146, 19.44], [8.847, 9.006, 13.532], [8.138, 8.257, 14.986], [7.821, 10.43, 18.417], [9.935, 4.199, 15.047], [8.694, 1.545, 12.362], [1.724, 9.094, 15.842], [4.186, 5.377, 13.104], [1.604, 2.205, 20.158], [5.774, 2.707, 17.604], [2.08, 1.624, 13.087], [3.506, 7.063, 15.278], [2.838, 7.524, 12.404], [4.479, 9.439, 16.057], [9.365, 6.102, 19.721], [9.107, 7.039, 17.185]]}, "run_times": ["melt and quench of 2 cells with the learned potential PET-MAD, 64 runs (161 atoms): 2,061 to 5,702 s each on 4 vCPUs (AMD EPYC, Intel Xeon).", "r²SCAN relaxation, 128 runs (161 atoms): 118 to 1,322 s each on 16 vCPUs (AMD EPYC, Intel Xeon).", "HSE06 single point, 4 runs (161 atoms): 533 to 965 s each on 16 vCPUs (AMD EPYC, Intel Xeon)."]}